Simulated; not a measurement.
{"what": "The passage of one Sb atom through graphene with a six-atom hole (one ring) whose 6 rim atoms each carry one H.", "series": ["Metals through graphene with a six-atom hole (one ring) whose 6 rim atoms each carry one H (the metal changes)", "Sb through openings in graphene (the opening changes)", "Sb through sheets with a six-atom hole (one ring) whose 6 rim atoms each carry one H (the sheet changes)"], "method": "Plane-wave PAW DFT in our DFT code, with a smooth cutoff about 510 eV, Gaussian smearing of 0.05 eV, a dipole correction and a search for lower electronic states at each minimum and top. Structures, and every value that names no other method, are from r²SCAN+rVV10 on a shifted 2×2 k-mesh, at its own lattice constant. The values of HSE06+rVV10, rev-vdW-DF2, RPBE are single points at those structures, and not their own minima or saddles. HSE06's rVV10 has our DFT code's own fitted damping. RPBE has no dispersion. Each value under energies includes the change that r²SCAN+rVV10 gave on a shifted 4×4 k-mesh. The periodic cell is neutral, with one guest, and the sheet free-standing, with no substrate, metal film or field. Energies are static, with no zero-point or thermal terms, and with collinear spin and no spin–orbit coupling.", "search": "The learned potential PET-MAD-S 1.6 proposed the structures: it dropped the atom on up to ten spots of each face (or of one, where they're alike) and put it at 16 random places in the sheet, all within 3.4 Å of the defect's middle, and relaxed 9 ways through, of which 2 had their minima relaxed in DFT. The minima and tops given here were then relaxed in r²SCAN+rVV10, with every atom free and the cell fixed, the tops by a climbing elastic band. The atom was also dropped into the widest channel in r²SCAN+rVV10 itself. The path is the lowest over all those hops, which may be joined through copies by symmetry. Hops that looked far lower than the highest weren't climbed. No path was tried on which the atom stays behind in place of one of the sheet's, so a lower route may exist.", "lab_check": "The barriers are unchecked, as we found no measured one for a metal's passage through a known opening. Against related measurements, mostly on supported sheets or bulk crystals, r²SCAN+rVV10 missed two of our marks. Taking a top under the free atom's energy plus 0.3 eV as passable, it gave 4 of 5 reported outcomes (3 of them inferred with DFT's help), but not the only one that was blocked, Au at bilayer silica. For K on graphene it gave a binding 46% (0.46 eV) stronger, and a height just over 7% lower, than those on graphite, against marks of 25% and 7%. It met our marks on 6 bond lengths in graphene's holes (1.2% off on average; 4 are EXAFS fits of N-doped carbon powders) and on adatoms' sites and magnetism (5 of 6 right, but not Co's site).", "known_errors": "The search can miss a lower path or minimum. A second one, with other random starts and twice the effort, moved 5 of 58 random cases' barriers by over 0.1 eV: one down by 0.4 eV (53%), and four up by 8 to 14%. Another learned potential led DFT to a barrier over 0.1 eV lower in 2 of 27 (by 4 to 5%), and to such a deeper minimum in 1 of 28 (by 7% of its binding). Cells about twice as large moved 10 barriers by 0.05 eV on average (1.5% of their mean, but 45% of the smallest), and their binding energies by up to 7%, though the cases that depend most on the k-mesh weren't among them. In 4 cases VASP, on the same structures, differed by up to 0.02 eV in the barrier (at most 8%) and up to 0.13 eV in the binding energy (29% of that one).", "definitions": "A minimum counts if the guest has pulled none of the sheet's atoms from its place and lies within 4.2 Å of the defect's axis, or else only where no other was found. A landing is the lowest such one that an atom dropped from that side relaxed into, which can lie within the sheet, or at which the proposed paths stopped at over 0.5 Å from the middle on that side, if the way from there has the same top. A barrier is the path's top over that landing, so it leaves out the energy to get away again afterwards. The binding energy is the free atom's and the empty sheet's, less that of the deepest minimum that counts, which needn't lie on the path. A height is over the sheet's middle plane, as that lies about the atom. The solid metal is rhombohedral Sb.", "empty_sheet": {"cell": "C66H6", "unstrained_lattice_constant_A": 2.455, "faces_are_alike": true, "widest_straight_channel_radius_to_the_nuclei_A": 1.82, "buckling_A": 0.02, "cell_moment_muB": {"r²SCAN+rVV10": 0.0, "HSE06+rVV10": 0.0, "rev-vdW-DF2": 0.0, "RPBE": 0.0}, "work_function_of_the_upper_face_eV": 4.26, "about": "This is the lowest form that was found from starts near the plain cut. One whose atoms have hopped to other sites could be lower.", "largest_move_as_the_opening_relaxed_A": 0.13}, "free_atom_moment_muB": {"r²SCAN+rVV10": 3.0, "HSE06+rVV10": 3.0, "rev-vdW-DF2": 3.0, "RPBE": 3.0}, "outcome": "In r²SCAN+rVV10 the cell's moment is 3 μB at the upper landing and 1 at the top, so the barrier assumes that the spin changes freely on the way.", "energies": {"barrier_from_above_eV": {"r²SCAN+rVV10": 1.57, "HSE06+rVV10": 1.62, "rev-vdW-DF2": 1.21, "RPBE": 1.55}, "binding_energy_eV": {"r²SCAN+rVV10": 0.24, "HSE06+rVV10": 0.25, "rev-vdW-DF2": 0.24, "RPBE": -0.11}, "top_over_the_free_atom_eV": {"r²SCAN+rVV10": 1.33, "HSE06+rVV10": 1.37, "rev-vdW-DF2": 0.97, "RPBE": 1.65}, "deepest_minimum_over_the_solid_metal_eV": {"r²SCAN+rVV10": 2.55}, "top_over_the_solid_metal_eV": {"r²SCAN+rVV10": 4.12}, "deepest_minimum_over_an_adatom_on_the_perfect_sheet_eV": {"r²SCAN+rVV10": -0.08, "HSE06+rVV10": -0.06, "rev-vdW-DF2": -0.06, "RPBE": 0.02}, "top_over_an_adatom_on_the_perfect_sheet_eV": {"r²SCAN+rVV10": 1.49, "HSE06+rVV10": 1.56, "rev-vdW-DF2": 1.15, "RPBE": 1.57}}, "agreement": {"barrier_from_above": "The 4 functionals span 0.41 eV (26% of r²SCAN+rVV10's value), and agree on the sign.", "binding_energy": "The 4 functionals span 0.36 eV (150% of r²SCAN+rVV10's value), and differ in sign.", "top_over_the_free_atom": "The 4 functionals span 0.68 eV (51% of r²SCAN+rVV10's value), and agree on the sign."}, "rates": {"about": "log₁₀ of the passages a second of an atom at the upper landing, by Arrhenius's law with an assumed, and not calculated, attempt frequency of 10¹³ per second. It leaves out getting away on the far side, and the atom's leaving by easier ways.", "at_100_C": {"r²SCAN+rVV10": -8.2, "HSE06+rVV10": -8.9, "rev-vdW-DF2": -3.3, "RPBE": -7.9, "spread_in_decades": 5.5}, "at_400_C": {"r²SCAN+rVV10": 1.2, "HSE06+rVV10": 0.9, "rev-vdW-DF2": 3.9, "RPBE": 1.4, "spread_in_decades": 3.1}}, "landing_from_above": {"height_A": 2.81, "nearest_neighbours_A": {"H": [3.34, 3.35, 3.35, 3.38, 3.38, 3.4], "C": [3.92, 3.94, 4.01]}, "guest_hirshfeld_moment_muB": 2.75, "guest_bader_charge_e": 0.06, "largest_move_of_a_sheet_atom_A": 0.18, "cell_moment_muB": {"r²SCAN+rVV10": 3.0, "HSE06+rVV10": 3.0, "rev-vdW-DF2": 3.0, "RPBE": 3.0}, "work_function_of_the_upper_face_eV": 4.21}, "top_of_the_path": {"height_A": 1.05, "nearest_neighbours_A": {"C": [2.2]}, "guest_hirshfeld_moment_muB": 0.58, "guest_bader_charge_e": 0.52, "largest_move_of_a_sheet_atom_A": 1.73, "cell_moment_muB": {"r²SCAN+rVV10": 1.0, "HSE06+rVV10": 1.0, "rev-vdW-DF2": 1.0, "RPBE": 1.0}, "work_function_of_the_upper_face_eV": 4.22, "energy_of_bending_the_sheet_alone_eV": 2.59}, "path": {"about": "From above to below, in r²SCAN+rVV10, without the finer mesh. Energies count from the landing from above, and the images' include the smearing's entropy.", "steps": [{"minimum_eV": 0.0, "height_A": 2.81, "nearest_neighbours_A": {"H": [3.34, 3.35, 3.35, 3.38, 3.38, 3.4], "C": [3.92, 3.94, 4.01]}}, {"hop": "climbed", "top_eV": 0.36, "images_height_A": [2.81, 2.99, 2.19, 1.9, 1.65], "images_eV": [0.0, 0.04, 0.15, 0.36, 0.23], "images_cell_moment_muB": [3.0, 3.0, 1.0, 1.0, 1.0]}, {"minimum_eV": 0.28, "height_A": 1.65, "nearest_neighbours_A": {"C": [2.29, 2.29]}}, {"hop": "climbed", "top_eV": 1.55, "images_height_A": [1.65, 1.57, 1.05, 0.95, 1.13], "images_eV": [0.28, 0.44, 1.55, 1.0, 0.93], "images_cell_moment_muB": [1.0, 1.0, 1.0, 1.0, 1.0]}, {"minimum_eV": 0.93, "height_A": 1.13, "nearest_neighbours_A": {"C": [2.22, 2.23]}}, {"hop": "climbed", "top_eV": 1.17, "images_height_A": [1.13, 0.89, 0.0, -0.88, -1.13], "images_eV": [0.93, 1.01, 1.17, 1.01, 0.93], "images_cell_moment_muB": [1.0, 1.0, 1.0, 1.0, 1.0]}, {"minimum_eV": 0.93, "height_A": -1.13, "nearest_neighbours_A": {"C": [2.22, 2.23]}}, {"hop": "climbed", "top_eV": 1.55, "images_height_A": [-1.13, -1.04, -1.54, -1.66, -2.13, -2.14, -1.65], "images_eV": [0.93, 1.55, 0.48, 0.28, 0.19, 0.17, 0.23], "images_cell_moment_muB": [1.0, 1.0, 1.0, 1.0, 1.0, 1.0, 1.0], "its_dips_relaxed": [{"minimum_eV": 0.15, "height_A": -2.19, "nearest_neighbours_A": {"C": [2.26]}}]}, {"minimum_eV": 0.28, "height_A": -1.65, "nearest_neighbours_A": {"C": [2.29, 2.29]}}, {"hop": "a copy of another by symmetry", "top_eV": 0.36, "images_height_A": [-1.65, -1.9, -2.19, -2.99, -2.81], "images_eV": [0.23, 0.36, 0.15, 0.04, 0.0], "images_cell_moment_muB": [1.0, 1.0, 1.0, 3.0, 3.0]}, {"minimum_eV": 0.0, "height_A": -2.81, "nearest_neighbours_A": {"H": [3.34, 3.35, 3.35, 3.38, 3.38, 3.4], "C": [3.92, 3.94, 4.01]}}], "crosses_this_far_from_the_axis_A": 0.9, "higher_paths_tops_eV": [1.71]}, "structures": {"about": "Cartesian positions in Å, from r²SCAN+rVV10, of the guest and of 24 of the sheet's atoms about its way.", "cell": [[14.728, 0.0, 0.0], [-7.364, 12.755, 0.0], [0.0, 0.0, 14.0]], "empty": ["C -1.22 3.55 0.00", "C 0.00 2.89 -0.01", "C 2.47 -2.83 0.00", "C 2.51 -1.45 0.00", "C 2.51 1.45 -0.01", "C 3.69 0.72 0.00", "C 1.22 3.55 -0.01", "C 2.47 2.83 -0.01", "C 3.69 -0.72 0.00", "C -3.69 0.72 0.00", "C -2.47 -2.83 0.01", "C -1.22 -3.55 0.01", "C -3.69 -0.72 0.00", "C -2.51 -1.45 0.01", "C -2.50 1.45 0.00", "C -2.47 2.83 0.00", "C 0.00 -2.89 0.01", "C 1.22 -3.55 0.00", "H -1.57 -0.91 0.01", "H -1.57 0.91 0.00", "H 0.00 1.82 -0.01", "H 1.57 0.91 -0.01", "H 1.57 -0.91 0.00", "H 0.00 -1.82 0.01"], "landing_from_above": ["Sb 0.11 -0.24 2.78", "C -1.22 3.55 0.06", "C 0.00 2.89 0.06", "C 2.47 -2.83 -0.09", "C 2.51 -1.45 -0.11", "C 2.50 1.45 -0.03", "C 3.69 0.72 -0.04", "C 1.22 3.55 0.04", "C 2.47 2.83 0.01", "C 3.69 -0.72 -0.06", "C -3.69 0.72 0.04", "C -2.47 -2.83 -0.04", "C -1.22 -3.55 -0.06", "C -3.69 -0.72 0.01", "C -2.50 -1.45 -0.03", "C -2.50 1.45 0.06", "C -2.47 2.83 0.06", "C 0.00 -2.89 -0.11", "C 1.22 -3.55 -0.09", "H -1.57 -0.91 -0.05", "H -1.57 0.91 0.07", "H 0.00 1.82 0.07", "H 1.57 0.91 -0.05", "H 1.57 -0.91 -0.16", "H 0.00 -1.82 -0.17"], "top_of_the_path": ["Sb 0.19 -0.90 1.01", "C -1.21 3.56 0.04", "C 0.00 2.89 -0.09", "C 2.47 -2.85 -0.28", "C 2.50 -1.44 -0.45", "C 2.52 1.46 -0.40", "C 3.70 0.73 -0.34", "C 1.22 3.56 -0.16", "C 2.47 2.84 -0.25", "C 3.69 -0.71 -0.33", "C -3.69 0.73 0.38", "C -2.45 -2.86 0.38", "C -1.25 -3.54 0.18", "C -3.68 -0.70 0.45", "C -2.50 -1.47 0.74", "C -2.50 1.47 0.35", "C -2.46 2.84 0.19", "C -0.01 -2.79 -0.10", "C 1.25 -3.55 -0.17", "H -1.99 -1.19 1.67", "H -1.58 0.91 0.41", "H -0.01 1.82 -0.14", "H 1.59 0.93 -0.53", "H 1.68 -0.98 -0.99", "H -0.18 -2.24 -1.05"]}, "run_times": ["relaxation with r²SCAN+rVV10 in our DFT code (2 atoms): 4 s on 8 vCPUs (AMD EPYC).", "starting structures, relaxed by the learned potential PET-MAD-S 1.6 (72 atoms): 65 s on 4 vCPUs (AMD EPYC).", "r²SCAN+rVV10 relaxations in our DFT code, with searches for lower electronic states, 17 runs (72 to 73 atoms): 57 to 615 s each on 16 vCPUs (AMD EPYC, Intel Xeon).", "a search for resting places and paths, by the learned potential PET-MAD-S 1.6 (73 atoms): 2,360 s on 8 vCPUs (AMD EPYC).", "r²SCAN+rVV10 climbing elastic band in our DFT code, with a search for lower electronic states at its top, 9 runs (73 atoms): 650 to 1,950 s each on 16 vCPUs (AMD EPYC).", "single points in our DFT code, with searches for lower electronic states, by r²SCAN+rVV10, rev-vdW-DF2, RPBE, 4 runs (1 to 73 atoms): 46 to 776 s each on 16 vCPUs (AMD EPYC).", "HSE06+rVV10 single point in our DFT code, started from r²SCAN+rVV10's, with searches for lower electronic states, 3 runs (72 to 73 atoms): 26 to 34 s each on one H200.", "single points in our DFT code, with searches for lower electronic states, by r²SCAN+rVV10 (72 atoms): 246 s on 16 vCPUs (AMD EPYC).", "HSE06+rVV10 single point in our DFT code, started from r²SCAN+rVV10's, with searches for lower electronic states (1 atoms): 23 s on one H100.", "r²SCAN+rVV10 relaxation of the solid metal in our DFT code (2 atoms): 12 s on 8 vCPUs (AMD EPYC)."]}